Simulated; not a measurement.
{"formula": "TlCaHfF7", "space_group": "Cmcm", "property": "Bader charges", "method": {"name": "r²SCAN, with Bader's analysis of the density", "program": "our DFT code", "known_error": "In our tests on over 100 crystals, our DFT code's and VASP's mean charges of an element differed by 0.01 e in the median, and by about 0.3 e at most, in perchlorates, where our DFT code's match a calculation with all the electrons."}, "notes": ["A Bader charge is not an oxidation state: in a salt it's usually smaller, and in an alloy it also counts how the atoms share the space.", "Our own script averages the atoms' charges, and gives any maximum of the density on a bond between two like atoms of a non-metal or metalloid to those atoms.", "The values leave out spin–orbit coupling.", "The remaining notes are on the crystal's structure and ground state.", "The gap of a halide in r²SCAN is typically 25 to 35% too narrow, by our tests.", "With spin–orbit coupling a gap in r²SCAN is usually too narrow, so it needn't be nearer the real one than the gap without."], "structure": {"cell": {"a": 6.876, "b": 11.097, "c": 8.507}, "sites": [["Tl", "4a", 0, 0, 0], ["Ca", "4c", 0, 0.3101, 0.25], ["Hf", "4c", 0, 0.6952, 0.25], ["F", "4c", 0, 0.5126, 0.25], ["F", "8f", 0, 0.2955, 0.5142], ["F", "8g", 0.1751, 0.8499, 0.25], ["F", "8g", 0.2078, 0.1435, 0.25]], "relaxed_in": "r²SCAN", "starting_structure": "a calculated one from the Materials Project"}, "values": {"mean_charges_e": {"Tl": 0.92, "Ca": 1.7, "Hf": 2.92, "F": -0.79}, "mean_basin_volumes_Å3": {"Tl": 31.3, "Ca": 11.3, "Hf": 9.4, "F": 15.5}}, "ground_state": {"method": "r²SCAN", "program": "our DFT code", "energy_above_hull_meV_per_atom": 0, "magnetic_order": "none"}, "run_times": {"this_property": ["Our DFT code, r²SCAN single point with Bader charges (20 atoms, 144 k-points): 46 s on 4 vCPUs (Intel Xeon)."]}}